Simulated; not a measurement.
{"formula": "Ca3PdPt8", "space_group": "R-3m", "property": "Bader charges", "method": {"name": "r²SCAN, with Bader's analysis of the density", "program": "our DFT code", "known_error": "In our tests on over 100 crystals, our DFT code's and VASP's mean charges of an element differed by 0.01 e in the median, and by about 0.3 e at most, in perchlorates, where our DFT code's match a calculation with all the electrons."}, "notes": ["Sites are numbered by element in the order of the structure's list, and are given only where an element's atoms differ by 0.05 e or more.", "A Bader charge is not an oxidation state: in a salt it's usually smaller, and in an alloy it also counts how the atoms share the space.", "Our own script averages the atoms' charges, and gives any maximum of the density on a bond between two like atoms of a non-metal or metalloid to those atoms.", "Electrons between the atoms, as in an electride, count as an atom's unless the density has a maximum there.", "The values leave out spin–orbit coupling."], "caution": "The crystal's structure or ground state is in some doubt; see the notes after the results.", "structure": {"cell": {"a": 5.377, "c": 26.392}, "sites": [["Ca", "3a", 0, 0, 0], ["Ca", "6c", 0, 0, 0.1404], ["Pd", "3b", 0, 0, 0.5], ["Pt", "6c", 0, 0, 0.3326], ["Pt", "18h", 0.1653, 0.8347, 0.2493]], "relaxed_in": "r²SCAN", "starting_structure": "a calculated one from the Open Quantum Materials Database"}, "values": {"mean_charges_e": {"Ca": 1.45, "Pd": -0.35, "Pt": -0.5}, "charges_of_unlike_sites_e": {"Ca1": 1.5, "Ca2": 1.42, "Pt1": -0.36, "Pt2": -0.55}, "mean_basin_volumes_Å3": {"Ca": 13.0, "Pd": 18.7, "Pt": 20.3}}, "ground_state": {"method": "r²SCAN", "program": "our DFT code", "energy_above_hull_meV_per_atom": 38, "magnetic_order": "none"}, "notes_on_the_results": {"notes": ["The remaining notes are on the crystal's structure and ground state.", "Another structure of this formula, one from Alexandria in space group R3m, lies 26 meV per atom below the crystal."]}, "run_times": {"this_property": ["Our DFT code, r²SCAN single point with Bader charges (12 atoms, 500 k-points): 37 s on 4 vCPUs (Intel Xeon)."]}}